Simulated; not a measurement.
{"formula": "EuPd2Si2", "space_group": "I4/mmm", "property": "surface energy and work function", "of": {"face": "(1 0 1)", "termination": "half a plane of Eu, with Pd at 0.97 Å beneath it as cut"}, "method": {"name": "r²SCAN on a slab", "program": "dft", "known_error": "In our r²SCAN tests on four faces of Fe and Ni, work functions were 0.25 to 1.0 eV too low, and Fe's mean surface energy matched measurement; other magnets' are untested."}, "notes": ["The slab was started in the crystal's magnetic order, and no other was tried at the face.", "The surface stress is rough: in our test on one face of a metal, it went from 0.8 to 1.9 N/m with the mesh and the thickness.", "The moments are sizes, for each element's outermost atoms, however deep those lie. Each is within a sphere whose radius is about 0.4 of its atom's shortest bond, so a change in that bond at the face changes the value by that alone.", "The cut leaves half of one plane on each side, and a face that ends in a whole plane can have very different values.", "The slab is bare and stoichiometric. A learned potential (PET-OMat) chose its cut and starting positions, from which r²SCAN relaxed it. A reconstruction may have been missed, and no other thickness was tried.", "The remaining notes are on the crystal's structure and ground state.", "r²SCAN puts Eu's filled 4f levels too high, which narrows the gap of a compound of divalent Eu or closes it, and its volume can be 5% too small. It also binds trivalent Eu too weakly, by about 0.6 eV for each Eu atom beyond its usual error, in our test against measurement.", "r²SCAN can choose the wrong magnetic order in a metal."], "caution": "The crystal's structure or ground state is in some doubt; see the notes after the results.", "values": {"surface_energy_J_per_m2": 1.3, "work_function_eV": 2.64, "tensile_surface_stress_averaged_over_directions_N_per_m": 1.0, "outer_atoms_move_out_from_slab_middle_A": {"Eu": -0.11}, "moment_within_spheres_of_topmost_atoms_μB": {"Eu": 6.88}, "their_moment_within_spheres_in_the_crystal_μB": {"Eu": 6.72}}, "structure": {"cell": {"a": 4.231, "c": 9.941}, "sites": [["Eu", "2a", 0, 0, 0], ["Pd", "4d", 0, 0.5, 0.25], ["Si", "4e", 0, 0, 0.3781]], "relaxed_in": "r²SCAN", "starting_structure": "a calculated one from the Materials Project", "slab": {"atoms": 30, "thickness_A": 11.7, "surface_cell": {"a": 5.8, "b": 8.34, "gamma": 109.0}}}, "ground_state": {"method": "r²SCAN", "program": "dft", "energy_above_hull_meV_per_atom": 0, "magnetic_order": "antiferromagnetic"}, "notes_on_the_results": {"notes": ["The cut breaks 17.5 Eu–Pd (3.26 Å), 17.5 Eu–Si (3.22 to 3.23 Å), 8.8 Pd–Pd (2.99 Å) and 8.8 Pd–Si (2.47 Å) bonds per nm², for the two new faces together.", "Another cut of this face gives 1.35 J/m², as the mean of its two sides.", "The remaining notes are on the crystal's structure and ground state.", "Learned potentials relaxed some other structures of this formula and put them higher, and DFT didn't calculate them, so one may still be lower."]}, "run_times": {"this_property": ["The learned potential PET-OMat, first guess at the structure, which DFT may not use (10 atoms): 11 s on 4 vCPUs (Intel Xeon).", "The learned potential PET-OMat, screening and relaxations of candidate slabs, 4 runs: from 65 s (at most 96 atoms, 1 face) to 3.9 min (at most 96 atoms, 12 faces) on 16 vCPUs (AMD EPYC), summing to 7.9 min.", "r²SCAN relaxation in a fixed cell, 5 runs (spin-polarised, cell with vacuum): from 1.8 min (30 atoms, 35 k-points, 4 steps) to 6.2 min (60 atoms, 25 k-points, 4 steps) on 16 vCPUs, summing to 17 min.", "r²SCAN single point, 9 runs (spin-polarised): from 37 s (10 atoms, 1,400 k-points) to 6.9 min (60 atoms, 49 k-points, cell with vacuum) on 16 vCPUs, summing to 29 min.", "Together these used 14 vCPU-hours.", "These runs were for 5 cuts of its faces together."]}}